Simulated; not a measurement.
{"formula": "Ba2Sr2Zn3", "space_group": "R-3m", "property": "optical response and colour of a metal", "method": {"name": "r²SCAN", "program": "dft", "known_error": "In our tests on 21 metals, its reflectance near 633 nm missed the measured one by 4 percentage points in the median, but by 19 to 28 in copper, TiN and AuAl₂, and in an earlier test by 38 in VN."}, "notes": ["The spectrum is that of independent particles, without local fields or spin–orbit coupling. The free electrons' damping isn't calculated, but taken as 0.1 eV. The transitions between bands are smeared by 0.1 eV, and their lifetimes, which would smooth peaks and dips, are left out.", "A reflectance is a flat surface's at normal incidence, and the colour is that of its mirror reflection in daylight. They and ε are means over polarisations. The film is free-standing and has that mean ε, and the sunlight is AM1.5G. The sphere is far smaller than the wavelength, and a value for a range is a mean over photon energy. The dip is the lowest clear local minimum from 390 to 750 nm, and its place is only rough.", "These are the figures of the magnetic order that is given, and can change much with that order. The plasma energy and colour can be far off if the moments are false.", "The lowest plasmon is taken as the first energy at which ε₁ rises through zero with an ε₂ under 2, or under 5 if that zero is sharp. The strongest peak of energy loss can lie far higher. Over 8 eV ε₁ often grazes zero, so the plasmon can be many eV wide, and another zero could have counted. Its energy hasn't been tested against measurement."], "caution": "The crystal's structure or ground state is in some doubt; see the notes after the results.", "structure": {"cell": {"a": 5.588, "c": 28.022}, "sites": [["Ba", "6c", 0, 0, 0.1228], ["Sr", "6c", 0, 0, 0.3715], ["Zn", "3a", 0, 0, 0], ["Zn", "6c", 0, 0, 0.2545]], "relaxed_in": "r²SCAN", "starting_structure": "a calculated one from the Alexandria database"}, "values": {"unscreened_plasma_energy_of_free_electrons_eV": 2.72, "least_unscreened_plasma_energy_over_polarisations_eV": 2.62, "polarisation_of_plasmon_and_onset": "along c", "lowest_plasmon_eV": 8.67, "interband_onset_eV": null, "reflectance_percent": {"450 nm": 49, "550 nm": 55, "633 nm": 52, "650 nm": 53}, "permittivity_at_633_nm": {"ε1": -4.0, "ε2": 9.5}, "dip_in_reflectance": {"wavelength_nm": 610, "reflectance_percent": 51}, "interband_ε2": {"0.5 eV": 75, "0.75 eV": 43, "1 eV": 26, "1.25 eV": 17, "1.5 eV": 12, "2 eV": 9.6, "3 eV": 4.6, "5 eV": 2.4}, "plasmonic_quality_−ε1/ε2_at_633_nm": 0.42, "colour_CIELAB": {"L*": 79, "a*": -5, "b*": 5, "C*": 7}, "sunlight_absorbed_by_an_opaque_piece_percent": 40, "daylight_through_a_10_nm_film_percent": 42, "width_of_hyperbolic_range_eV": 0.0, "absorption_of_a_small_sphere_in_water_um2_per_um3": {"400 to 700 nm": 40, "700 to 1350 nm": 8.5}, "mean_interband_ε2_from_800_to_2500_nm": 31}, "ground_state": {"method": "r²SCAN", "program": "dft", "energy_above_hull_meV_per_atom": 61, "magnetic_order": "ferromagnetic", "kind_of_order_is_decided_in_this_method": false}, "notes_on_the_results": {"notes": ["The free electrons' plasma energy is 2.72 eV (2.6 across c and 2.9 along c). The plasmon is given for light polarised along c, where the crystal conducts best. That polarisation's ε₁ first rises through zero at 3.50 eV, but with an ε₂ of 4.2 that is too damped to count as a plasmon. With such a loss a zero counts only if its width is under a fifth of its energy, and this one's width is 2.87 eV. The lowest zero that is sharp, or has little loss, is the plasmon at 8.67 eV.", "Up to 8 eV, the mean ε₂ of the transitions between bands has a local peak of 5.5 at 4.0 eV. For light polarised along c, the ε₂ of the transitions between bands is already over 1 at 0.3 eV, the lowest energy that is looked at, so no onset is given. A clear window, in which it stays under 1 just above the plasmon, is looked for only where the plasmon lies under 5 eV.", "At 633 nm, depending on the polarisation, it reflects 50% across c and 55% along c, a contrast of 5 points.", "Between 0.5 and 5 eV, a small sphere of it in water absorbs with its most prominent peak at 4.96 eV, where its cross-section for each volume is 184 μm² per μm³ and ε is −2.7 + 2.5i. The sphere's plasmon needs ε₁ near −3.5 and a small ε₂.", "From 3.51 eV to 3.73 eV, ε₁ is negative for one polarisation and positive for another, and that is the widest of several such stretches. But to count as hyperbolic it has to be larger in size than ε₂ in both, and no such range is 0.05 eV wide. Within that stretch it comes nearest at 3.60 eV, where ε is −0.33 + 4.3i across c and 0.20 + 4.6i along c.", "The remaining notes are on the crystal's structure and ground state.", "The magnetic order is undecided, since the lowest states are too close to rank with confidence. DFT often gives a metal weak moments that the real one lacks, so this one's may not be real."]}, "run_times": {"this_property": ["r²SCAN single point with independent-particle optics (7 atoms, 392 k-points, 126 bands, k·p interpolation between the k-points, spin-polarised): 1.9 min on 4 vCPUs (AMD EPYC)."]}}